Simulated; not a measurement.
{"material": "amorphous Ge₄₇In₁₃Te₄₀", "nominal_atomic_percent": {"Ge": 47.0, "In": 13.0, "Te": 40.0}, "how_its_cells_were_made": "A learned potential (a NEP) cooled 6 melts of about 100 atoms (starting temperature 1200 K) at 0.7 K/ps, under 0.3 GPa, and another, PET-MAD, annealed them. VASP, in r²SCAN+rVV10 without spin, then relaxed each glass's atoms and volume at 0 K. The melts were cooled under a load, which was chosen to bring six trial glasses near their measured densities. So fast a quench leaves more disorder than a real glass has, and the composition may really crystallise or unmix.", "cell": "Number 2 of 6. One cell's values scatter about the glass's.", "atoms_in_the_cell": {"Ge": 48, "In": 14, "Te": 41}, "structure": {"method": "A learned potential's quench, last relaxed in r²SCAN+rVV10 by our DFT code.", "cubic_cell_side_angstrom": 14.451, "positions_angstrom": {"Ge": [[11.9, 6.85, 13.72], [4.41, 12.12, 12.63], [10.54, 8.29, 0.71], [1.34, 7.61, 10.37], [1.46, 4.7, 12.71], [7.85, 2.33, 11.81], [9.84, 0.31, 6.26], [4.08, 0.92, 10.32], [14.04, 10.1, 0.58], [14.05, 1.86, 5.07], [5.57, 4.51, 8.87], [6.2, 2.7, 5.28], [7.65, 0.08, 7.47], [1.64, 7.16, 12.8], [7.94, 13.33, 9.62], [14.16, 7.78, 14.16], [6.69, 13.14, 11.8], [0.86, 3.22, 0.18], [3.68, 7.83, 14.02], [1.77, 9.93, 9.7], [8.65, 4.21, 13.29], [4.4, 2.31, 8.34], [10.56, 5.4, 12.22], [4.86, 9.66, 12.75], [7.25, 5.77, 0.24], [5.16, 14.19, 4.39], [4.74, 2.96, 3.23], [4.77, 5.66, 0.09], [11.71, 13.62, 2.67], [4.64, 0.74, 14.26], [10.86, 7.27, 3.04], [5.79, 0.94, 12.09], [6.54, 7.37, 3.56], [8.13, 8.07, 0.15], [9.91, 0.97, 12.53], [9.92, 10.68, 7.3], [2.2, 1.22, 13.98], [1.3, 4.41, 2.33], [0.62, 13.76, 14.28], [0.31, 10.81, 2.93], [0.12, 13.89, 5.75], [5.44, 0.78, 6.68], [8.03, 8.01, 5.42], [3.7, 5.03, 2.32], [14.33, 4.49, 10.69], [1.62, 3.45, 4.76], [14.33, 6.4, 1.79], [4.04, 7.01, 3.79]], "In": [[9.1, 11.74, 2.3], [11.73, 8.26, 7.05], [11.66, 4.77, 4.77], [11.91, 12.1, 8.38], [6.51, 7.19, 9.51], [1.1, 12.53, 10.48], [0.37, 3.98, 8.15], [2.4, 12.57, 6.59], [2.88, 11.76, 2.3], [10.47, 11.75, 11.56], [12.76, 2.33, 0.18], [2.6, 7.28, 6.21], [10.44, 4.35, 8.77], [7.59, 14.42, 2.83]], "Te": [[13.39, 8.11, 3.58], [4.46, 11.66, 4.79], [4.4, 9.47, 10.14], [9.98, 9.49, 4.35], [2.82, 8.65, 1.97], [4.07, 4.2, 12.42], [12.9, 10.67, 10.71], [1.39, 11.39, 13.37], [12.34, 2.66, 7.05], [1.34, 9.82, 7.08], [14.43, 13.48, 2.34], [7.85, 5.24, 2.7], [2.05, 1.85, 7.36], [10.41, 14.25, 9.87], [8.33, 12.42, 5.83], [8.5, 10.76, 9.57], [12.15, 1.83, 3.2], [7.85, 2.81, 9.23], [4.0, 12.97, 9.17], [6.26, 2.25, 1.18], [12.77, 14.26, 13.18], [8.74, 13.12, 13.47], [0.17, 5.66, 5.86], [7.33, 8.88, 12.28], [1.69, 1.13, 11.35], [9.49, 6.11, 6.52], [13.3, 6.88, 10.17], [2.99, 0.95, 3.29], [6.31, 8.97, 7.05], [5.74, 5.08, 6.24], [11.46, 10.72, 0.24], [12.04, 3.3, 11.44], [13.99, 14.0, 8.42], [9.63, 6.82, 10.28], [5.17, 12.75, 0.72], [6.75, 9.45, 1.9], [9.73, 2.42, 0.48], [8.73, 2.22, 4.58], [2.89, 6.05, 8.86], [12.07, 5.07, 1.22], [12.45, 12.41, 4.98]]}}, "density": {"method": "The volume that VASP's r²SCAN+rVV10 gave after the learned potential's quench.", "known_error": "It was about 4% under the measured density in 32 chalcogenide glasses and films.", "g_per_cm3": 5.68}, "thermal_conductivity": {"method": "Calculated by the harmonic theory of Allen and Feldman, in r²SCAN+rVV10 without spin, by our plane-wave PAW DFT code. That relaxed the cell's atoms again at its volume, to 0.003 eV/Å, and found its force constants by perturbation theory, at 300 eV and Γ. They were interpolated to 4×4×4 wavevectors. The long-ranged forces of the Born charges are left out in this cell, where the filled and empty levels at that k-point, which may be a defect's, lie within 0.5 eV, and the levels there are smeared by 0.05 eV. A mode's diffusivity sums its couplings to the others by the heat flux, and we gave that sum's delta function a Gaussian's standard deviation of 0.32 meV, which is four spacings of the lower half of the modes. The modes have Bose–Einstein statistics, and the structure is frozen at every temperature. Anharmonicity, the long free paths of sound waves, any electrons' heat and a film's interfaces are left out.", "known_error": "It usually reads low, and it failed its check on changes. For about 35 chalcogenide glasses and films at room temperature, it gave a median of about 0.75 of the measured value, and 0.6 to 1.15 for eight in ten. Most bulk selenides read about 0.7, as did Ge₂Sb₂Te₅, the best-measured film, while one laboratory's films and two Te-rich glasses mostly read high. It followed the changes among bulk Ge–Ga–Se glasses, but among like tellurides it did worse than assuming none. Other temperatures are unchecked, and many such glasses soften or crystallise below 600 K.", "at_300_k_w_per_m_k": 0.174, "along_x_y_and_z_at_300_k_w_per_m_k": [0.181, 0.17, 0.17], "by_temperature_w_per_m_k": {"100 K": 0.158, "150 K": 0.167, "200 K": 0.171, "250 K": 0.173, "300 K": 0.174, "400 K": 0.174, "500 K": 0.175, "600 K": 0.175}}, "run_times": ["r²SCAN+rVV10 relaxation, perturbation theory and Allen–Feldman sums in our DFT code (103 atoms): 1,014 s on 16 vCPUs (AMD EPYC)."]}